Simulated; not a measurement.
{"film": "amorphous In–Ga–Zn oxide (In:Ga:Zn = 1:2:1)", "defect": "one added H", "method": "Plane-wave PAW DFT in VASP 6.6.1, with the potentials In_d, Ga_d_GW, Zn, O and H, at 450 eV, in a periodic amorphous cell of about 72 metal atoms, made self-consistent at the one k-point (¼, ¼, ¼). Each run begins with a rough one in PBEsol, which in a charged cell gives a BRMIX warning, as it starts from neutral atoms. Every run is a single point at a structure that r²SCAN relaxed in our DFT code, in a cell that a learned potential had quenched. A defect's structure is a minimum from a search about one site. It needn't be the lowest there, nor its charge the stable one. The cell has one defect for about 100 O, and a uniform background cancels any charge. Its O are matched to the perfect film's by the least movement, which also names any vacant site, and a distance from the defect is from the nearest of that site and its H. r²SCAN and LAK are meta-GGAs, and HSE06 is a screened hybrid. A quadrupole coupling, as NMR sees it, is C_Q = eQV_zz/h, where V_zz is the largest principal value in size of the electric field gradient at the nucleus, with the atoms at rest and no spin. η is that tensor's asymmetry, from 0 to 1, and near 1 the sign of C_Q means little. Q is 2.85783 for ²H, −25.58 for ¹⁷O, 772 for ¹¹⁵In, 107 for ⁷¹Ga and 122 for ⁶⁷Zn, in mb (Pyykkö, Mol. Phys. 116, 1328, 2018), the last good to 8%. The cores are frozen, so their polarisation is left out. The atoms described are any H, any hydroxyl's O, the nearest metal to any H on metal and, where electrons are trapped, the nearby metal or pair of metals whose spheres gain most s electrons in r²SCAN. Beside an H, those must also match the metals that hold the electrons in our DFT code. If that leaves no O or no metal, the most changed one is added, which is that within 4 Å whose 1s level the defect moves most, up or down. In, Ga and Zn count as bonded to O within 2.65, 2.35 and 2.5 Å, and to H within 2.45, 2.2 and 2.25, and H to O within 1.3.", "film's_making": "The film is modelled by 8 cubic, periodic and stoichiometric cells of 171 atoms, with no surface and no hydrogen of their own. A learned potential cooled each from a melt, at 10 K/ps from 1,900 to 700 K, at no pressure. r²SCAN relaxed the cells to zero pressure, though a cube keeps a shear stress of about 1 GPa, and aged them: it put a vacancy (neutral, and +2) or a proton at each O, or a hydride beside each metal atom, relaxed, undid that and relaxed again, and kept any form that was over 0.04 eV lower with no O–O or metal–metal bond. A wider search can still find lower ones. A sputtered or ALD film isn't made so, and its structure may differ.", "known_errors": "Against PySCF's r²SCAN with all electrons in 11 small molecules, the gradients at In, Ga and Zn were on average 10 to 12% too small with the usual potentials, and 2 to 4% with semicore ones, which free the next s and p shells. With either they were about 4% too small at O, and 3% too large at H. In four cells of amorphous InGaZnO₄, semicore potentials raised In's by 10%, Ga's by 9% and Zn's by 4%. No value here is corrected for that. In five defects' cells with the usual potentials, a cutoff of 600 eV or four k-points moved an element's in r²SCAN by under 1% on average. No larger cell was tried, and no second code has repeated a film.", "lab_check": "Against seven measured couplings of Zn, Ga and O in crystalline oxides and hydroxides, r²SCAN's median miss was 20%, which misses our bar of 15%, LAK's 20% and HSE06's 18%. r²SCAN's were 20 to 26% too small at three Ga, 43% at the one Zn, and up to 17% too large at three O. With semicore potentials, which we tried afterwards, its median miss was 18%. We found none at In or H, or in a film.", "series": "Quadrupole couplings: added H atoms in amorphous In–Ga–Zn oxide (In:Ga:Zn = 1:2:1)", "cell": {"name": "cell 2, site 80", "atoms_with_no_defect": "In18 Ga36 Zn18 O99", "side_Å": 12.88, "film's_density_g/cm³": 5.66}, "charge": "−1", "hydrogen_is": "a hydroxyl", "atoms_within_4_Å_of_the_defect_or_described_below,_by_their_numbers_in_this_cell,_xyz_in_Å": "H 171: 0.00 0.00 0.00; O 151: 0.42 -0.36 -0.84; O 110: -1.04 0.25 1.12; Ga 40: -0.29 0.84 -2.21; O 73: 0.45 2.45 0.42; In 10: -0.41 -2.33 -0.90; Ga 39: -0.26 0.20 2.77; O 87: -1.80 1.68 -1.41; Ga 30: -2.72 -0.53 1.00; In 0: -1.69 2.44 0.59; Zn 66: 2.66 0.82 -1.26; O 80: 1.37 1.05 2.69; O 88: 1.24 1.97 -2.21; O 165: -2.21 -2.33 0.28; O 143: 0.33 -3.51 0.77; O 131: 3.30 -0.98 -1.18; O 119: 0.18 -1.50 3.32; Ga 42: 1.45 2.75 1.91; Ga 29: 1.07 -2.76 2.23; O 109: 2.64 -1.91 1.90; O 112: -1.93 -2.27 -2.43; O 134: 1.19 -3.21 -1.91; O 96: -3.39 1.36 1.52; In 15: -1.55 -0.59 -3.98", "about_this_form": ["In r²SCAN this form's highest filled level lies over the conduction edge or within 0.3 eV of it, so in a larger cell the band may take its electrons.", "Its H is bonded as at charge +1, and metals nearby trap the two further electrons. Except in Ga-rich films with no In, such forms nearly always lie over their site's form at +1 in HSE06, even with the Fermi level at the conduction edge.", "The film doesn't go back once this defect is undone, so its changes include a lasting rearrangement."], "nuclei": [{"nucleus": "²H of atom 171", "is": "a hydroxyl's H", "neighbours_(and_how_many_O_each_metal_has)": "nearest O at 1.008 and 1.55 Å; its O has Ga at 1.95 Å (3 O), In at 2.14 Å (6 O)", "C_Q_MHz": {"r²SCAN": 0.177, "LAK": 0.174, "HSE06": 0.177}, "η": {"r²SCAN": 0.07, "LAK": 0.08, "HSE06": 0.08}}, {"nucleus": "¹⁷O of atom 151", "is": "a hydroxyl's O", "neighbours_(and_how_many_O_each_metal_has)": "Ga at 1.95 Å (3 O), In at 2.14 Å (6 O); H at 1.008 Å", "from_the_defect_Å": 1.01, "in_the_perfect_film": "Ga at 1.79 Å (5 O), In at 2.07 Å (6 O), Zn at 2.15 Å (5 O)", "moved_from_there_Å": 0.56, "in_the_perfect_film_in_r²SCAN": {"C_Q_MHz": 5.59, "η": 0.42}, "C_Q_MHz": {"r²SCAN": 3.66, "LAK": 3.64, "HSE06": 3.84}, "η": {"r²SCAN": 0.6, "LAK": 0.77, "HSE06": 0.54}}, {"nucleus": "⁷¹Ga of atom 40", "is": "a metal with a share of the trapped electrons", "neighbours": "O at 1.90, 1.90 and 1.95 Å; nearest metal In at 2.60 Å", "from_the_defect_Å": 2.38, "in_the_perfect_film": "O at 1.79, 1.86, 1.88, 1.96 and 2.34 Å; nearest metal Zn at 2.83 Å", "moved_from_there_Å": 1.37, "s_electrons_gained_in_r²SCAN": 0.14, "in_the_perfect_film_in_r²SCAN": {"C_Q_MHz": -29.6, "η": 0.47}, "C_Q_MHz": {"r²SCAN": -18.0, "LAK": -19.9, "HSE06": -19.8}, "η": {"r²SCAN": 0.7, "LAK": 0.68, "HSE06": 0.69}}, {"nucleus": "¹¹⁵In of atom 15", "is": "a metal with a share of the trapped electrons", "neighbours": "O at 2.12, 2.14, 2.22, 2.31 and 2.52 Å; nearest metal Ga at 2.60 Å", "from_the_defect_Å": 4.31, "in_the_perfect_film": "O at 2.06, 2.08, 2.09, 2.21 and 2.37 Å; nearest metal Zn at 3.02 Å", "moved_from_there_Å": 0.15, "s_electrons_gained_in_r²SCAN": 0.08, "in_the_perfect_film_in_r²SCAN": {"C_Q_MHz": -246, "η": 0.26}, "C_Q_MHz": {"r²SCAN": 318, "LAK": 322, "HSE06": 342}, "η": {"r²SCAN": 0.56, "LAK": 0.61, "HSE06": 0.6}}], "other_atoms_within_4_Å": {"columns": "the atom (and its neighbours), its distance from the defect in Å, C_Q in MHz in the perfect film in r²SCAN, the same here in r²SCAN, LAK and HSE06, and η here in r²SCAN", "rows": ["O 110 (InGa2, was InGa3) 1.55 4.02 -3.63 -3.51 -3.73 0.64", "O 73 (In2Ga, was In2Ga2) 2.52 3.46 4.69 4.42 4.84 0.47", "In 10 (6 O) 2.53 -210 -137 -136 -142 0.67", "Ga 39 (4 O) 2.79 -5.9 9.2 9.2 9.5 0.96", "O 87 (InGa2) 2.83 4.82 5.13 4.87 5.22 0.15", "Ga 30 (5 O) 2.95 -13.2 -15.6 -15.7 -16.1 0.64", "In 0 (6 O) 3.02 190 226 224 237 0.68", "Zn 66 (4 O, was 5 O) 3.05 28.4 29.6 30.3 30.2 0.85", "O 80 (InGa2) 3.19 6.06 6.10 5.65 6.37 0.09", "O 88 (InGaZn2) 3.21 3.67 2.32 2.24 2.39 0.26", "O 165 (In2Ga2) 3.22 -2.30 -2.29 -2.21 -2.38 0.66", "O 143 (In2GaZn) 3.61 -3.18 -3.25 -3.01 -3.41 0.69", "O 131 (InGaZn) 3.64 4.47 5.15 4.81 5.33 0.91", "O 119 (InGa2) 3.64 4.66 4.86 4.54 5.04 0.67", "Ga 42 (4 O, was 5 O) 3.65 12.7 -20.0 -20.1 -20.7 0.53", "Ga 29 (4 O) 3.71 17.2 18.3 18.4 19.1 0.80", "O 109 (In2Ga) 3.78 5.10 5.13 4.66 5.44 0.53", "O 112 (In2GaZn) 3.85 -1.93 -1.94 -1.91 -2.03 0.58", "O 134 (In2GaZn) 3.93 3.06 3.52 3.31 3.72 0.48", "O 96 (In2Ga2) 3.96 3.27 3.23 3.07 3.33 0.44"]}, "run_times": ["r²SCAN ground state, with core levels and field gradients, in VASP, 2 runs (171 to 172 atoms): 553 to 745 s each on 16 vCPUs (AMD EPYC, Intel Xeon).", "LAK ground state, with core levels and field gradients, in VASP (172 atoms): 859 s on 16 vCPUs (AMD EPYC).", "HSE06 ground state, with core levels and field gradients, in VASP (172 atoms): 3,484 s on 16 vCPUs (AMD EPYC)."]}